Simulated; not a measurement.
{"formula": "Y5Mg", "space_group": "Cm", "property": "orbital make-up of the electronic states", "method": {"name": "r²SCAN, with Löwdin's projections of the states", "program": "our DFT code", "known_error": "In our tests on 61 crystals, our DFT code and VASP agreed within 0.05 eV on a centre and 1 point on a share nine times in ten, but another choice of orbitals often changes a share by 10 to 60% of itself, and typically moves a centre by 0.1 eV, or by 0.3 for an early metal's d and 0.7 for a metal's p."}, "notes": ["Our DFT code projects the states on free atoms' orbitals, made orthogonal by Löwdin's method, and our own script averages over energy, so counts and shares are approximate.", "A shell's centre is the mean energy of the middle 80% of its filled states, over all its element's atoms, and its marks are the means around their 10% and 90% points. Its count includes its share of the bonds, so a formally empty shell has one too.", "Energies are from the Fermi level, and states are counted down to −17 eV. A shell may have gaps between its marks, so its centre is a mean and needn't be a level. Weight in a distant band can pull a mark far out, and the centre too.", "Densities of states are of both spins, and are converged to about 5%, except beside narrow peaks and in dips. Those at the Fermi level are averaged over about 0.1 eV, so beside a steep edge they take in its tail.", "The rest of the states lies in shells that aren't named, such as most elements' outer s, or in no orbital, as between the atoms. Most metals' empty p shells aren't projected on, so their neighbours' counts and shares take in part of that weight.", "The d shell of Y is wide enough to take in part of the neighbours' states, so its weight in the filled states and at the Fermi level can be too high.", "The remaining notes are on the crystal's structure and ground state.", "r²SCAN can give a metal moments that are too large, or that the real one lacks, and can choose the wrong order."], "caution": "The crystal's structure or ground state is in some doubt; see the notes after the results.", "values": {"filled_shells": {"Y 4d": {"electrons_per_atom": 2.1, "centre_eV": -0.97, "lower_mark_eV": -2.2, "upper_mark_eV": -0.2}}, "states_at_the_fermi_level_per_eV_per_atom": 1.01, "mean_states_per_eV_per_atom_in_ranges_from_the_fermi_level": {"−1.5 to 0 eV": 1.09, "−0.3 to 0 eV": 0.95, "0 to 0.3 eV": 0.91, "0 to 1.5 eV": 1.26}, "shares_at_the_fermi_level_percent": {"Y 4d": 81, "the rest": 19}, "states_at_the_fermi_level_per_eV_per_atom_of_its_element": {"Y 4d": 0.98}}, "structure": {"cell": {"a": 12.936, "b": 3.629, "c": 8.404, "beta": 105.38}, "sites": [["Y", "2a", 0, 0, 0], ["Y", "2a", 0.0343, 0, 0.6105], ["Y", "2a", 0.3138, 0, 0.6843], ["Y", "2a", 0.3672, 0, 0.2589], ["Y", "2a", 0.6523, 0, 0.3436], ["Mg", "2a", 0.7082, 0, 0.9421]], "relaxed_in": "r²SCAN", "starting_structure": "a calculated one from the Alexandria database"}, "ground_state": {"method": "r²SCAN", "program": "our DFT code", "energy_above_hull_meV_per_atom": 46, "magnetic_order": "antiferromagnetic"}, "notes_on_the_results": {"notes": ["Within 1.5 eV of the Fermi level the density of states, per eV and atom and averaged over about 0.1 eV, is highest (1.57) at +0.60 eV. Within 1.5 eV of the Fermi level it is lowest (0.79) at the lower end of that range.", "The remaining notes are on the crystal's structure and ground state.", "Another structure of this formula, one from Alexandria in space group P4/mmm, lies 12 meV per atom below the crystal."]}, "run_times": {"this_property": ["Our DFT code, r²SCAN single point with density of states (12 atoms, 150 k-points, 864-point k-mesh for the density of states, spin-polarised): 7.7 min on 16 vCPUs (Intel Xeon)."]}}